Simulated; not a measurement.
{"formula": "PbZrO3", "space_group": "Pm-3m", "property": "Seebeck coefficient against doping and temperature", "of": {"carriers": "electrons"}, "method": {"name": "Boltzmann equation at a constant relaxation time, on HSE06's bands with spin–orbit coupling, as our own script fitted them to its levels and r²SCAN's", "program": "The DFT code and BoltzTraP2 26.3.1"}, "notes": ["BoltzTraP2 interpolated the bands from 120 k-points that symmetry leaves distinct, and misses further points near the edges by about 1 meV.", "Each mass is that of one parabolic band with as many electrons and the same conductivity or Seebeck coefficient.", "While one sign of carrier conducts, the coefficient depends on how the relaxation time changes with energy, and not on its length. The second set of values has scattering in proportion to the density of states, which in doped crystals missed measurements by more, nearly always falling short, and sometimes had the wrong sign.", "The highest power factor is sought among the dopings of 10¹⁷ to 10²¹ per cm³ that give the coefficient the carriers' own sign, and leave the Fermi level within 0.5 eV of the gap.", "Doping only moves the Fermi level in the static crystal's bands, which is crude at 10²¹ per cm³. Phonon drag and polarons are left out, and whether the crystal can be so doped or so heated isn't calculated.", "The remaining notes are on the crystal's structure and ground state.", "The gap in r²SCAN is typically 20 to 30% too narrow, by our tests.", "With spin–orbit coupling a gap in r²SCAN is usually too narrow, so it needn't be nearer the real one than the gap without."], "caution": "Some of these results are doubtful; see the notes after them.", "structure": {"cell": {"a": 4.16}, "sites": [["Pb", "1a", 0, 0, 0], ["Zr", "1b", 0.5, 0.5, 0.5], ["O", "3c", 0, 0.5, 0.5]], "relaxed_in": "r²SCAN", "starting_structure": "a calculated one from the Materials Project"}, "values": {"net_doping_per_cm3": [1e+18, 1e+19, 1e+20, 1e+21], "seebeck_coefficient_microvolt_per_K": {"300 K": [-443, -250, -91, -24], "600 K": [-536, -339, -158, -48], "900 K": [-592, -395, -207, -74]}, "seebeck_coefficient_with_scattering_by_density_of_states_microvolt_per_K": {"300 K": [-391, -202, -57, -3], "600 K": [-481, -286, -110, -8], "900 K": [-533, -336, -150, -15]}, "conductivity_over_relaxation_time_1e18_per_ohm_m_s": {"300 K": [0.087, 0.87, 8.2, 59], "600 K": [0.082, 0.82, 7.8, 58], "900 K": [0.076, 0.76, 7.3, 55]}, "fermi_level_above_the_conduction_band_bottom_eV": {"300 K": [-0.07, 0.0, 0.1, 0.43], "600 K": [-0.19, -0.07, 0.08, 0.42], "900 K": [-0.34, -0.16, 0.04, 0.4]}, "conductivity_mass_in_electron_masses": {"300 K": [0.32, 0.32, 0.34, 0.48], "600 K": [0.34, 0.35, 0.36, 0.49], "900 K": [0.37, 0.37, 0.39, 0.51]}, "seebeck_mass_in_electron_masses": {"300 K": [0.68, 0.68, 0.7, 0.78], "600 K": [0.69, 0.7, 0.71, 0.8], "900 K": [0.72, 0.72, 0.73, 0.85]}, "highest_power_factor_over_relaxation_time_1e10_W_per_m_K2_s": {"300 K": 7.3, "600 K": 20, "900 K": 35}, "doping_at_that_power_factor_per_cm3": {"300 K": 5e+19, "600 K": 1e+20, "900 K": 3e+20}, "seebeck_coefficient_at_that_power_factor_microvolt_per_K": {"300 K": -136, "600 K": -135, "900 K": -137}, "gap_of_these_bands_eV": 3.1}, "ground_state": {"method": "r²SCAN", "program": "dft", "energy_above_hull_meV_per_atom": 92, "magnetic_order": "none"}, "notes_on_the_results": {"notes": ["The bands are r²SCAN's, corrected by a fit to HSE06's own levels at 56 k-points. Near the edges the fit misses a point that is left out of it by about 3 meV, on average.", "The bands have a gap of 3.10 eV, against a gap of 2.48 eV in r²SCAN with spin–orbit coupling.", "Within 0.3 eV of their bottom, the conduction bands have minima at X (3 valleys). Valleys with a barrier of under 15 meV between them count as one.", "The remaining notes are on the crystal's structure and ground state.", "Another structure of this formula, a measured one (COD 2003071) in space group Pbam, lies 58 meV per atom below the crystal."], "on_the_method": {"known_error": "In our only tests with gaps over 1 eV in r²SCAN, on three oxides and TiCoSb, whose gaps reach 2.2 eV, it fell short of all 14 measured coefficients, typically by a third."}}, "run_times": {"this_property": ["r²SCAN+SOC single point with band energies, 5 runs (5 atoms, 128 k-points): from 7 s (bands at 11 k-points) to 11 s (bands at 30 k-points) on 4 vCPUs (AMD EPYC), summing to 42 s.", "r²SCAN+SOC single point with band energies (5 atoms, 128 k-points, bands at 113 k-points): 6 s on 16 vCPUs (AMD EPYC).", "Gaussian-process model of a hybrid's correction to the bands, 3 runs: 1 s each on 4 vCPUs (AMD EPYC), summing to 3 s.", "HSE06+SOC single point with band energies, 2 runs (5 atoms, 5×5×5 k-mesh, light settings): 33 s (bands at 20 k-points) and 34 s (bands at 26 k-points) on 16 vCPUs (AMD EPYC).", "BoltzTraP2, band interpolation and Boltzmann transport (5 atoms, 5 bands, 120 irreducible k-points): 10 s on 4 vCPUs (AMD EPYC).", "BoltzTraP2, band interpolation and search for valleys (5 atoms, 5 bands, 120 irreducible k-points): 9 s on 4 vCPUs (AMD EPYC).", "Together these used 24 vCPU-minutes."]}}